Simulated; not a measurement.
{"formula": "Zr2MnNi3", "space_group": "P6_3/mmc", "property": "relaxed structure and formation energy", "method": {"name": "r²SCAN", "program": "dft", "known_error": "On magnetic metals in our tests, it missed measured formation enthalpies by 0.08 eV per atom and volumes by 2% on average. Its competing phases and elements may have used any of our builds. Put on one zero, their energies agreed within 0.13 meV per atom in nine of ten, but about one magnetic run in fifty ended in another state."}, "notes": ["A learned potential took the relaxation's first steps, and DFT finished it. No distortion of lower symmetry was looked for, except any that an order of spins or orbitals brings, so the crystal may be unstable against one.", "The hull is built from a list of measured and predicted phases of these elements, in the same method. Most of those were relaxed by a learned potential and then loosely by DFT, which in a few left the potential's cell as it was.", "In our tests the cohesive energies of 22 transition metals missed by 0.4 eV per atom on average, and a compound carries its elements' errors in proportion.", "The states at the Fermi level are averaged over about 0.1 eV.", "Our list of phases has no other structure of this formula, so none was compared.", "r²SCAN can give a metal moments that are too large, or that the real one lacks, and can choose the wrong order."], "values": {"formation_energy_eV_per_atom": -0.354, "energy_above_hull_meV_per_atom": 47, "cohesive_energy_eV_per_atom": 5.12, "band_gap_eV": 0.0, "states_at_fermi_level_per_eV_per_atom": 0.89, "unenhanced_sommerfeld_coefficient_mJ_per_K2_per_mol_of_atoms": 2.1, "density_g_per_cm3": 7.94, "volume_Å3_per_atom": 14.42, "magnetic_order": "antiferromagnetic", "kind_of_order_is_decided_in_this_method": true, "net_moment_μB_per_formula_unit": 0.0, "dimensions_of_bonding": 3, "is_polar": false, "nearest_neighbours_Å": {"Ni–Ni": 2.46, "Mn–Ni": 2.48, "Zr–Ni": 2.87}, "neighbours": {"Zr": "9 Ni (3 at 2.87 and 6 at 2.92 Å), 3 Mn at 2.93 Å and 4 Zr (1 at 3.01 and 3 at 3.05 Å)", "Mn": "6 Ni at 2.48 Å and 6 Zr at 2.93 Å [icosahedron]", "Ni": "4 Ni (2 at 2.46 and 2 at 2.54 Å), 2 Mn at 2.48 Å and 6 Zr (2 at 2.87 and 4 at 2.92 Å) [icosahedron]"}, "shortest_distances_of_other_pairs_Å": {"Mn–Mn": 3.99}, "lowest_mixture_of_other_formulas": [{"formula": "ZrNi", "space_group": "Cmcm", "share_of_atoms": 0.667, "formation_energy_eV_per_atom": -0.456, "structure_is_from": "the Materials Project"}, {"formula": "MnNi", "space_group": "Pm-3m", "share_of_atoms": 0.333, "formation_energy_eV_per_atom": -0.292, "structure_is_from": "the Materials Project"}], "energy_above_that_mixture_meV_per_atom": 47}, "structure": {"cell": {"a": 5.001, "c": 7.987}, "sites": [["Zr", "4f", "1/3", "2/3", 0.0615], ["Mn", "2a", 0, 0, 0], ["Ni", "6h", 0.8309, 0.6618, 0.25]], "relaxed_in": "r²SCAN", "before_relaxation": {"source": "a calculated one from the Alexandria database", "space_group": "P6_3/mmc", "cell": {"a": 4.98, "c": 8.084}, "sites": [["Zr", "4f", "1/3", "2/3", 0.0618], ["Mn", "2a", 0, 0, 0], ["Ni", "6h", 0.8318, 0.6636, 0.25]]}}, "notes_on_the_results": {"notes": ["The formation energy is relative to ω-Zr (lower in r²SCAN than its usual form), antiferromagnetic δ-Mn (lower in r²SCAN than its usual form) and ferromagnetic fcc Ni."]}, "run_times": {"relaxation_and_ground_state": ["The learned potential PET-OMat, first guess at the structure, which DFT may not use (12 atoms): 8 s on 4 vCPUs (Intel Xeon).", "r²SCAN single point (12 atoms, 75 k-points, spin-polarised): 43 s on 4 vCPUs (Intel Xeon).", "r²SCAN relaxation, 2 runs (spin-polarised, 5 steps): 16 s (12 atoms, 320 k-points) and 33 s (24 atoms, 120 k-points) on 16 vCPUs (AMD EPYC).", "r²SCAN single point, 5 runs (12 atoms, spin-polarised, light settings): from 21 s (320 k-points) to 56 s (8×8×8 k-mesh) on 4 vCPUs (Intel Xeon), summing to 2.8 min.", "r²SCAN single point, 7 runs (spin-polarised): from 12 s (12 atoms, 600 k-points) to 77 s (24 atoms, 256 k-points, light settings) on 16 vCPUs, summing to 4.2 min.", "r²SCAN single point with band energies (24 atoms, 300 k-points, bands at 137 k-points, spin-polarised): 89 s on 16 vCPUs (AMD EPYC).", "Together these used 2.0 vCPU-hours."]}}